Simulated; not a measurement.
{"formula": "KCu3Cl6", "space_group": "C2/m", "property": "magnetic ordering temperature, exchange couplings and magnons", "method": {"name": "r²SCAN linear response, with a classical Monte Carlo", "program": "The DFT code and UppASD 6.0.2"}, "notes": ["These values belong to the calculated collinear order, which may well not be the real one, and another order would have others.", "The spins are turned slightly, with all the electrons free to relax, and the energy is mapped on E = −Σ J e·e over pairs of unit vectors, so a positive J favours parallel spins.", "The response leaves out the U with which the crystal was relaxed.", "The model leaves out anisotropy, which can hold a collinear order against a small gain.", "The Curie–Weiss temperature is much rougher than an ordering temperature, and can have the wrong sign where couplings compete.", "A coupling's neighbours are the number of such pairs that an atom of its first site has, on average.", "An element's sites are numbered as they come in the structure.", "The remaining notes are on the crystal's structure and ground state.", "r²SCAN+U can choose the wrong magnetic order, or give one to a crystal that really has none."], "caution": "Some of these results are doubtful; see the notes after them.", "structure": {"cell": {"a": 15.477, "b": 7.265, "c": 3.986, "beta": 91.55}, "sites": [["K", "2a", 0, 0, 0], ["Cu", "2d", 0, 0.5, 0.5], ["Cu", "4f", 0.25, 0.25, 0.5], ["Cl", "4i", 0.238, 0, 0.1327], ["Cl", "8j", 0.1011, 0.2665, 0.5017]], "relaxed_in": "r²SCAN+U (U = 3 eV on Cu)", "starting_structure": "a calculated one from the Alexandria database"}, "values": {"neel_temperature_K": null, "mean_field_temperature_K": null, "curie_weiss_temperature_K": -62, "model_keeps_the_order": false, "magnon_bandwidth_meV": null, "mean_spins_with_what_they_induce_μB": {"Cu1": 0.42, "Cu2": 0.62}, "chief_couplings": [{"pair": "Cu2–Cu2", "distance_Å": 3.63, "neighbours": 1, "spins": "parallel", "J_meV": -3.9}, {"pair": "Cu2–Cu2", "distance_Å": 3.63, "neighbours": 1, "spins": "parallel", "J_meV": 0.7}, {"pair": "Cu2–Cu2", "distance_Å": 3.99, "neighbours": 2, "spins": "parallel", "J_meV": 0.18}, {"pair": "Cu2–Cu2", "distance_Å": 5.39, "neighbours": 2, "spins": "parallel", "J_meV": 1.3}, {"pair": "Cu2–Cu2", "distance_Å": 5.39, "neighbours": 2, "spins": "parallel", "J_meV": 1.0}, {"pair": "Cu2–Cu2", "distance_Å": 7.74, "neighbours": 2, "spins": "opposed", "J_meV": -8.3}, {"pair": "Cu2–Cu2", "distance_Å": 8.55, "neighbours": 2, "spins": "opposed", "J_meV": -1.7}, {"pair": "Cu2–Cu2", "distance_Å": 8.55, "neighbours": 2, "spins": "opposed", "J_meV": -0.9}, {"pair": "Cu1–Cu1", "distance_Å": 3.99, "neighbours": 2, "spins": "parallel", "J_meV": -0.36}, {"pair": "Cu1–Cu1", "distance_Å": 8.55, "neighbours": 4, "spins": "opposed", "J_meV": -2.1}, {"pair": "Cu1–Cu2", "distance_Å": 4.27, "neighbours": 2, "spins": "opposed", "J_meV": 1.1}, {"pair": "Cu1–Cu2", "distance_Å": 4.27, "neighbours": 2, "spins": "parallel", "J_meV": -0.6}, {"pair": "Cu1–Cu2", "distance_Å": 6.68, "neighbours": 2, "spins": "parallel", "J_meV": -2.0}, {"pair": "Cu1–Cu2", "distance_Å": 6.68, "neighbours": 2, "spins": "opposed", "J_meV": -0.1}]}, "ground_state": {"method": "r²SCAN+U", "program": "dft", "energy_above_hull_meV_per_atom": 49, "magnetic_order": "antiferromagnetic", "kind_of_order_is_decided_in_this_method": null}, "notes_on_the_results": {"notes": ["An oxide or a halide without a gap is often a false metal, whose couplings can be far from the real crystal's.", "In this calculation it is a metal. The moment on Cl1 (0.13 μB) counts as induced, and not as a spin. Induced moments are by Hirshfeld's partitioning.", "All of one atom's couplings add up to: Cu1 −0.71, Cu2 +22.2 meV. In such a sum each counts as positive where it favours this order. The model fades them out between 12 and 24 Å, and each sum is of the faded ones, though the chief couplings are given whole. Couplings that aren't listed change these sums markedly. Pairs that the crystal's symmetry relates have different couplings in this order, which no Heisenberg model on a rigid lattice would give. One cause may be that the order strains the cell, so that the pairs' lengths differ from those listed by up to 0.05 Å. The couplings are therefore averaged, and then add up to: Cu1 +10.2, Cu2 +27.6 meV. In the model, parallel spins lie 18 meV per spin above this order, with the structure held.", "Cooled in UppASD, the model ends in another collinear order, 0.27 meV per spin below this order. That gain is 2.4% of the cooled state's energy. In that state the Cu1–Cu2 pairs at 6.68 Å that are opposed in this order have a mean cosine of 0.00, and the Cu1–Cu2 pairs at 6.68 Å that are parallel in this order have a mean cosine of 0.00. That is for the averaged couplings. With those that were calculated, a small turn lowers this order's energy markedly, so a canted state or another order may lie lower.", "In a classical Monte Carlo (UppASD) the cooled state orders at 76 K, against 107 K in mean field. Since that state isn't the collinear order that was calculated, neither of its temperatures is given as a value. Couplings from small turns may not hold so far from the calculated order, so they suggest only that turning some spins would lower it. Moments this small change their size as they turn, which the model leaves out, so the temperatures may be wrong by a factor of two or more.", "The response is on a k-mesh of 273 points, with a smearing of 0.1 eV.", "A metal's distant couplings converge slowly. In our test on 142 metals of up to 16 atoms, by the force theorem, a k-mesh 1.5 times as fine, with the couplings faded out by 36 Å, changed the mean-field temperature by a median 1%. It changed those stiffnesses and magnon speeds that we would give as values by a median 3%, and one in ten by over 14%, and it reversed the order's stability against small turns in 9 of the metals.", "The remaining notes are on the crystal's structure and ground state.", "Whether the kind of order is decided isn't given, since it didn't pass our checks.", "In its magnetic order, a distortion shifts atoms by up to 0.04 Å, which is averaged out in the structure that is given.", "The crystal comes out as a metal with its U, which suits insulators: a U favours moments, and an order of charges or orbitals that would open a gap can be missed."]}, "run_times": {"this_property": ["r²SCAN single point (20 atoms, 36 k-points, spin-polarised, light settings): 16 s on 16 vCPUs (AMD EPYC).", "r²SCAN single point with exchange couplings (20 atoms, 273 k-points, spin-polarised): 9.1 min on 16 vCPUs (Intel Xeon).", "UppASD, classical Heisenberg Monte Carlo temperature scan with the model's ground state (6 spins and 2,328 couplings per cell, supercells of some thousands of spins): 5.5 min on 2 vCPUs (AMD EPYC).", "Together these used 2.7 vCPU-hours."]}}